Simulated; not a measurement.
{"property": "binding energies and charge levels of a defect pair", "host": "4H-SiC", "formula": "SiC", "space_group": "P6_3mc", "defect": "Cl on a site of C next to an interstitial N", "symbol": "Cl_C–N_i", "method": "The defects' values and the gaps are calculated by DFT, and not measured. The main ones are the hybrid HSE06's, with r²SCAN's beside them where those were obtained. The program is the DFT code, a plane-wave PAW code, at 420 eV, with one mean-value k-point in each supercell. In every functional the cell is held at r²SCAN's lattice, and the host's sites and the distances between them are r²SCAN's. At each charge r²SCAN relaxed many starts in the small cell (sites, bonds made or broken, spins and random moves), and the best of those in the main cell. HSE06 then relaxed the best few at the charges that might be stable, with further starts where a carrier might settle on one atom. In the main cell the lowest states' energies add r²SCAN's change from that k-point to a 2×2×2 mesh. Charged cells have Kumagai and Oba's correction (Phys. Rev. B 89, 195205), by our own code, with the static permittivity. Band edges are the perfect crystal's in the same functional, a hybrid's from a coarse mesh plus r²SCAN's change to a fine one, and they aren't shifted to the measured gap. As a check of the size, r²SCAN's lowest structures were relaxed again in the large cell. There is no spin–orbit coupling, dispersion term or vibrational energy. Each run's spin is collinear and fixed. Open shells with no net spin were tried only on dangling bonds in a covalent crystal, or where some moments had turned over by themselves. Holes on separate anions were mostly tried only with parallel spins, so their net spin is undecided.", "known_error": "Against 60 measured levels of pairs, most of them in Si and none a deep one in an oxide, this method's HSE06 missed by 0.09 eV on average and by at most 0.42, so close levels or spins may be in the wrong order, and 14 of the 60 came out metastable or at or beyond a band's edge. Against 18 measured binding energies HSE06 missed by 0.21 eV on average and by at most 0.74, nearly always binding too strongly. Other functionals' values weren't checked against measurements. Levels in wide-gap oxides and nitrides are probably less sure, since they move with the share of exact exchange. The large cell moved about 95% of r²SCAN's levels and bindings by 0.09 eV or less, though it tends to move a layered host's further. Searching 61 defects again, with three times the random moves, found a lower state in HSE06 for 5 of them, by 0.2 to 0.5 eV, and at 7 of 183 stable charges.", "definitions": "The two parts are nearest neighbours of their kinds of site, and an interstitial lies beside its partner or on an atom beside it. A binding energy is the separate parts' energy less the pair's, so it's positive where they attract. At a fixed charge the parts share it in the cheapest way that their counted states allow, which may leave a hole (h⁺) or an electron (e⁻) to the crystal. At a given Fermi level each has its own stable charge, and electrons come and go at that level. A neutral defect is the lowest of its neutral state and its charged ones with their carriers given to the crystal, at the band's edge or self-trapped. Each charge has the lowest sites, shape and spin that were found for it, so a level may join states on unlike sites. Levels are thermodynamic. Stable charges, structures and unlabelled values are HSE06's. A level at or just beyond an edge is of a localised state, and may lie inside the real gap, above all where HSE06's is too narrow. Another functional's values are for the same charges, from its own valence band, and may lie outside its own gap. They're left out where no such state was obtained in it, or its lowest isn't counted. A state isn't counted if a carrier has over 30% of its weight spread on the far half of the atoms, so shallow, hydrogen-like levels are missing, and such a donor or acceptor shows as charged across the gap. Nor is one in which the host breaks down at an extreme charge, by joining its anions with more holes than the parts bring or by further atoms leaving their sites, though most that have a milder charge's shape do count, as do most pairs with v_O at +2. Such states weren't searched in full. A state's energy is its cell's less the perfect cell's, with its electrons exchanged at the valence band's top and no reservoir for its atoms. Its nearest atoms are in Å from its middle. An atom's moment is the spin in its share of the cell, which can be a neighbour's dangling bond's. A small v is a vacancy.", "notes_with_values_in_HSE06_unless_they_name_another_method": ["Some of these results are doubtful; see the notes after them."], "band_gap_eV": {"HSE06": 3.14, "r2SCAN": 2.6}, "binding_energies": {"at_fixed_charge": [{"reaction": "Cl_C(+2) + N_i(0) → Cl_C–N_i(+2)", "binding_eV": {"HSE06": 1.12, "r2SCAN": 2.18, "r2SCAN_in_the_large_cell": 2.2}}, {"reaction": "Cl_C(+1) + N_i(-1) → Cl_C–N_i(0)", "binding_eV": {"HSE06": 2.71, "r2SCAN": 2.63, "r2SCAN_in_the_large_cell": 2.55}}, {"reaction": "Cl_C(0) + N_i(-1) → Cl_C–N_i(-1)", "binding_eV": {"HSE06": 2.26, "r2SCAN": 2.13, "r2SCAN_in_the_large_cell": 2.09}}], "by_fermi_level_in_HSE06": [{"fermi_level": "the valence band's top", "reaction": "Cl_C(+3) + N_i(+2) + 3 e⁻ → Cl_C–N_i(+2)", "binding_eV": {"HSE06": -1.79}}, {"fermi_level": "mid-gap", "reaction": "Cl_C(+3) + N_i(0) + 3 e⁻ → Cl_C–N_i(0)", "binding_eV": {"HSE06": 1.36}}, {"fermi_level": "the conduction band's bottom", "reaction": "Cl_C(-1) + N_i(-1) → Cl_C–N_i(-1) + e⁻", "binding_eV": {"HSE06": 1.93}}], "between_neutral_defects_in_HSE06": {"binding_eV": {"HSE06": 3.18}, "with_their_carriers_in_the_crystal": []}}, "stable_charges_in_HSE06": [2, 0, -1], "charge_transition_levels": [{"transition": "(+2/0)", "above_valence_band_eV": {"HSE06": 1.32, "r2SCAN": 1.51, "r2SCAN_in_the_large_cell": 1.55}, "below_conduction_band_in_HSE06_eV": 1.82}, {"transition": "(0/-1)", "above_valence_band_eV": {"HSE06": 2.97, "r2SCAN": 2.54, "r2SCAN_in_the_large_cell": 2.47}, "below_conduction_band_in_HSE06_eV": 0.17}], "levels_of_metastable_charges_between": [{"transition": "(+2/+1)", "above_valence_band_eV": {"HSE06": 1.46, "r2SCAN": 1.88}, "below_conduction_band_in_HSE06_eV": 1.68}, {"transition": "(+1/0)", "above_valence_band_eV": {"HSE06": 1.19, "r2SCAN": 1.15}, "below_conduction_band_in_HSE06_eV": 1.96}], "parts_alone": {"Cl_C": {"stable_charges_in_HSE06": [3, 2, 1, 0, -1], "charge_transition_levels": [{"transition": "(+3/+2)", "above_valence_band_eV": {"HSE06": 1.83, "r2SCAN": 1.32, "r2SCAN_in_the_large_cell": 1.33}, "below_conduction_band_in_HSE06_eV": 1.31}, {"transition": "(+2/+1)", "above_valence_band_eV": {"HSE06": 2.19, "r2SCAN": 1.77, "r2SCAN_in_the_large_cell": 1.77}, "below_conduction_band_in_HSE06_eV": 0.95}, {"transition": "(+1/0)", "above_valence_band_eV": {"HSE06": 2.52, "r2SCAN": 2.04, "r2SCAN_in_the_large_cell": 2.02}, "below_conduction_band_in_HSE06_eV": 0.62}, {"transition": "(0/-1)", "above_valence_band_eV": {"HSE06": 2.81, "r2SCAN": 2.4, "r2SCAN_in_the_large_cell": 2.4}, "below_conduction_band_in_HSE06_eV": 0.33}]}, "N_i": {"stable_charges_in_HSE06": [2, 1, 0, -1], "charge_transition_levels": [{"transition": "(+2/+1)", "above_valence_band_eV": {"HSE06": 0.12, "r2SCAN": -0.16, "r2SCAN_in_the_large_cell": -0.16}, "below_conduction_band_in_HSE06_eV": 3.02}, {"transition": "(+1/0)", "above_valence_band_eV": {"HSE06": 0.96, "r2SCAN": 0.57, "r2SCAN_in_the_large_cell": 0.55}, "below_conduction_band_in_HSE06_eV": 2.18}, {"transition": "(0/-1)", "above_valence_band_eV": {"HSE06": 2.05, "r2SCAN": 1.71, "r2SCAN_in_the_large_cell": 1.68}, "below_conduction_band_in_HSE06_eV": 1.09}]}}, "states": [{"method": "HSE06, with r²SCAN's change to the finer mesh in its energy", "charge": 2, "stable_for_fermi_levels_eV": [0.0, 1.32], "net_spin_μB": 0, "structure": "One N lies 0.84 Å from a 4-fold site of C, with 1 Cl at 1.59 Å and 2 Si at 1.75 to 1.76 Å. One Cl lies 0.75 Å from a 4-fold site of C, with 1 N at 1.59 Å, 4 Si at 2.17 to 2.72 Å and 3 C at 2.63 to 2.79 Å. Those two atoms are 1.59 Å apart. Of the host's other atoms, these have drawn together: Si–Si from 3.08 to 2.58 Å.", "energy_eV": {"HSE06": -1207.837}, "of_which_Kumagai_Oba_correction_eV": 0.915, "nearest_atoms": ["N 0.49 -0.24 0.58", "Cl -0.49 0.24 -0.58", "Si 1.76 0.95 0.77", "Si 0.09 -1.94 0.78", "Si -1.96 1.16 0.71", "Si -0.04 0.07 -2.73", "Si 0.01 0.03 3.10", "C 1.59 0.96 2.61", "C -0.01 -1.80 2.61", "C -1.65 -0.85 -2.67"]}, {"method": "HSE06, with r²SCAN's change to the finer mesh in its energy", "charge": 1, "stable_for_fermi_levels_eV": null, "net_spin_μB": 1, "structure": "One N lies between the sites, with 3 Si at 1.73 to 1.99 Å and 1 Cl at 2.03 Å. One Cl lies 0.75 Å from a 4-fold site of C, with 1 N at 2.03 Å, 4 Si at 2.09 to 2.68 Å and 2 C at 2.68 Å. Those two atoms are 2.03 Å apart. Its largest moments, in μB, are 0.53 on N and 0.20 on Cl.", "energy_eV": {"HSE06": -1206.373}, "of_which_Kumagai_Oba_correction_eV": 0.285}, {"method": "HSE06, with r²SCAN's change to the finer mesh in its energy", "charge": 0, "stable_for_fermi_levels_eV": [1.32, 2.97], "net_spin_μB": 0, "structure": "One N lies between the sites, with 3 Si at 1.69 to 1.80 Å. One Cl lies 0.77 Å from a 4-fold site of C, with 2 Si at 2.04 to 2.09 Å and 1 N at 2.24 Å. Those two atoms are 2.24 Å apart.", "energy_eV": {"HSE06": -1205.188}, "of_which_Kumagai_Oba_correction_eV": 0, "nearest_atoms": ["N 0.57 -0.33 0.91", "Cl -0.57 0.33 -0.91", "Si -0.02 -1.87 0.53", "Si 1.62 0.95 0.53", "Si 0.01 -0.01 2.59", "Si -0.19 0.11 -2.91", "Si -1.99 1.14 0.38", "C 1.60 1.11 2.40", "C -0.17 -1.95 2.39"], "next_state_found": {"method": "HSE06, with r²SCAN's change to the finer mesh in its energy", "higher_by_eV": {"HSE06": 0.17}, "net_spin_μB": 0, "structure": "One Cl lies 0.83 Å from a 4-fold site of C, with 4 Si at 1.91 to 2.55 Å and 1 N at 2.13 Å. One N lies between the sites, with 3 Si at 1.77 to 1.86 Å and 1 Cl at 2.13 Å. Those two atoms are 2.13 Å apart."}}, {"method": "HSE06, with r²SCAN's change to the finer mesh in its energy", "charge": -1, "stable_for_fermi_levels_eV": [2.97, 3.14], "net_spin_μB": 1, "structure": "One Cl lies 0.87 Å from a 4-fold site of C, with 3 Si at 1.94 to 2.41 Å and 1 N at 2.16 Å. One N lies between the sites, with 3 Si at 1.76 to 1.85 Å and 1 Cl at 2.16 Å. Those two atoms are 2.16 Å apart. Of the host's other atoms, these have drawn together: Si–Si from 3.08 to 2.51 Å, Si–Si from 3.08 to 2.51 Å and Si–Si from 3.08 to 2.51 Å. Its largest moments, in μB, are 0.27 on Si.", "energy_eV": {"HSE06": -1202.22}, "of_which_Kumagai_Oba_correction_eV": 0.013, "nearest_atoms": ["Cl -0.85 -0.49 0.46", "N 0.85 0.49 -0.46", "Si -0.01 0.00 -1.91", "Si 0.00 1.76 0.60", "Si 1.52 -0.87 0.60", "Si -2.46 -1.42 1.03", "C 3.12 -0.08 0.09", "C 1.48 2.75 0.09", "Si 1.40 2.58 -1.80", "Si 2.93 -0.07 -1.80", "C -1.84 -1.06 2.79", "C -0.16 1.75 -2.52", "C 1.43 -1.01 -2.52"], "next_state_found": {"method": "HSE06, with r²SCAN's change to the finer mesh in its energy", "higher_by_eV": {"HSE06": 0.08}, "net_spin_μB": 1, "structure": "One N lies between the sites, with 3 Si at 1.69 to 1.81 Å. One Cl lies 0.84 Å from a 4-fold site of C, with 2 Si at 2.00 to 2.23 Å and 1 N at 2.27 Å. Those two atoms are 2.27 Å apart. Its largest moments, in μB, are 0.33 on Si."}}, {"method": "HSE06, with r²SCAN's change to the finer mesh in its energy", "charge": -2, "stable_for_fermi_levels_eV": null, "net_spin_μB": 0, "structure": "One Cl lies 0.89 Å from a 4-fold site of C, with 4 Si at 1.97 to 2.56 Å and 1 N at 2.17 Å. One N lies between the sites, with 3 Si at 1.76 to 1.85 Å and 1 Cl at 2.17 Å. Those two atoms are 2.17 Å apart. Of the host's other atoms, these have drawn together: Si–Si from 3.08 to 2.43 Å, Si–Si from 3.08 to 2.42 Å and Si–Si from 3.08 to 2.44 Å.", "energy_eV": {"HSE06": -1198.851}, "of_which_Kumagai_Oba_correction_eV": 0.309}, {"method": "HSE06, with r²SCAN's change to the finer mesh in its energy", "charge": -3, "stable_for_fermi_levels_eV": null, "net_spin_μB": 1, "structure": "One Cl lies 0.55 Å from a 4-fold site of C, with 4 Si at 2.13 to 2.55 Å, 1 N at 2.41 Å and 1 C at 2.71 Å. One N lies between the sites, with 4 Si at 1.71 to 1.96 Å. Those two atoms are 2.41 Å apart. Of the host's other atoms, these have drawn together: Si–Si from 3.08 to 2.43 Å, Si–Si from 3.08 to 2.52 Å and Si–Si from 3.08 to 2.52 Å. Its largest moments, in μB, are 0.26 on Si.", "energy_eV": {"HSE06": -1194.931}, "of_which_Kumagai_Oba_correction_eV": 0.83}], "search": {"charges_tried": [-4, -3, -2, -1, 0, 1, 2, 3, 4], "r2SCAN_relaxations_in_the_small_cell": 568, "r2SCAN_relaxations_in_the_main_cell": 56, "HSE06_relaxations": 26}, "host_crystal": {"lattice": "relaxed in r²SCAN", "primitive_cell_Å": ["3.0775 0.0000 0.0000", "-1.5388 2.6652 0.0000", "0.0000 0.0000 10.0765"], "atoms_Å": ["Si 0.0000 0.0000 10.0762", "Si 0.0000 0.0000 5.0380", "Si 0.0000 1.7768 2.5194", "Si 1.5388 0.8884 7.5577", "C 0.0000 0.0000 1.8885", "C 0.0000 0.0000 6.9268", "C 0.0000 1.7768 4.4143", "C 1.5388 0.8884 9.4526"], "static_permittivity_in_r2SCAN_xx_yy_zz": [9.7, 9.7, 10.4], "supercells": {"small": {"atoms": 96, "nearest_image_Å": 10.7}, "main": {"atoms": 160, "nearest_image_Å": 12.3, "matrix": [[0, 4, 0], [2, -1, -1], [-5, -2, 0]], "k_point": [0.188, 0.145, 0.25]}, "large": {"atoms": 320, "nearest_image_Å": 15.9}}}, "notes_on_the_results": {"notes_with_values_in_HSE06_unless_they_name_another_method": ["Cl_C–N_i(+2) was, in HSE06, 1.20 eV lower with its parts further apart, which isn't counted.", "Cl_C(+1) has another spin within 0.1 eV, so its spin is undecided.", "In r²SCAN, at some Fermi levels, the atoms of N_i are lower as another defect of charge +3, which isn't counted. There: One N lies on a 4-fold site of C, with 4 Si at 1.82 to 1.93 Å. One C lies 0.66 Å from a 4-fold site of C, with 1 C at 1.26 Å and 2 Si at 1.88 Å. Those two atoms are 3.87 Å apart. Of the host's other atoms, these have drawn apart: Si–C from 1.88 to 2.61 Å and Si–C from 1.88 to 2.61 Å."]}, "run_times": ["search of many r²SCAN relaxations, four at a time, in the small cell, 14 runs (96 to 97 atoms): 712 to 1,687 s each on 16 vCPUs (AMD EPYC).", "r²SCAN relaxation, in the main cell, 57 runs: 28 to 147 s each on 8 vCPUs (AMD EPYC, Intel Xeon).", "HSE06 band edges, in the primitive cell (8 atoms): 8 s on 32 vCPUs (AMD EPYC).", "r²SCAN band edges, in the primitive cell, 2 runs (8 atoms): 6 to 10 s each on 32 vCPUs (AMD EPYC).", "HSE06 relaxation, in the main cell, 27 runs: 5 to 16 s each on one H100.", "r²SCAN single point, in the main cell on 2×2×2 k-points, 31 runs: 27 to 125 s each on 16 vCPUs (AMD EPYC, Intel Xeon).", "r²SCAN single point, in the main cell, 12 runs: 14 to 58 s each on 8 vCPUs (AMD EPYC).", "r²SCAN relaxation, in the large cell: 31 s on 32 vCPUs (AMD EPYC).", "r²SCAN relaxation, in the large cell, 3 runs: 5 to 6 s each on one H100."]}